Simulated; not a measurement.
{"formula": "Sr4RhAg", "space_group": "C2/c", "property": "plasma frequency and Fermi velocity", "method": {"name": "r²SCAN", "program": "The DFT code and BoltzTraP2 26.3.1", "known_error": "In our tests on 28 metals, its plasma frequencies missed the measured ones by 13% in the median and were mostly too high, most of all in the magnets Fe and FeSn, at 1.7 and 2.6 times the measured."}, "notes": ["BoltzTraP2 interpolated the bands from 384 irreducible k-points. The sums over the Fermi surface are at 300 K, without spin–orbit coupling. The plasma frequency is Drude's, unscreened. All electrons are taken to have one mean free path λ, which isn't calculated. Correlations that make electrons heavier are left out."], "structure": {"cell": {"a": 9.98, "b": 14.594, "c": 7.001, "beta": 123.51}, "sites": [["Sr", "8f", 0.1184, 0.171, 0.092], ["Sr", "8f", 0.2123, 0.4398, 0.2786], ["Rh", "4e", 0, 0.0007, 0.25], ["Ag", "4e", 0, 0.6366, 0.25]], "relaxed_in": "r²SCAN", "starting_structure": "a calculated one from the Alexandria database"}, "values": {"plasma_frequency_eV": 2.25, "rms_fermi_velocity_1e5_m_per_s": 3.38, "resistivity_times_mean_free_path_1e-16_ohm_m2": 34.9, "lowest_plasma_frequency_eV": 1.86, "highest_plasma_frequency_eV": 2.66, "resistivity_times_mean_free_path_along_best_axis_1e-16_ohm_m2": 26.1, "resistivity_times_mean_free_path_along_worst_axis_1e-16_ohm_m2": 49.5}, "ground_state": {"method": "r²SCAN", "program": "dft", "energy_above_hull_meV_per_atom": 16, "magnetic_order": "none"}, "notes_on_the_results": {"notes": ["The plasma frequency is 2.66 eV at 2° from the normal to the ab plane, 2.15 at 2° from a and 1.86 along b, with a root mean square of 2.25. On their own k-mesh, these sums have 0.60 states per eV and atom at the Fermi level.", "The resistivity times λ is 26.1 × 10⁻¹⁶ Ω m² normal to the ab plane, 36.6 along a and 49.5 along b, with a harmonic mean of 34.9."]}, "run_times": {"this_property": ["r²SCAN single point with band energies, 5 runs (12 atoms, 120 k-points): from 16 s (bands at 54 k-points) to 30 s (bands at 320 k-points) on 16 vCPUs (AMD EPYC), summing to 2.1 min.", "BoltzTraP2, band interpolation and Boltzmann transport, 3 runs (12 atoms, 7 bands): from 3 s (54 irreducible k-points) to 6 s (384 irreducible k-points) on 4 vCPUs (AMD EPYC), summing to 12 s.", "Together these used 34 vCPU-minutes."]}}